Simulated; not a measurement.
{"step": "Ru(EtCp)(dmpd)* → Ru(CH3C(CH)CHC(CH2)CH3)(EtCp)* + H*", "abbreviations": {"dmpd": "2,4-dimethylpentadienyl, C7H11", "EtCp": "ethylcyclopentadienyl, C7H9"}, "face": "Ru(10-15)", "about": "Part of a network of reactions for the thermal atomic layer deposition of Ru on itself. The slab was cut from the crystal at rev-vdW-DF2's lattice (a = 2.711, c = 4.276 Å), and is 7.2 Å thick, with its lowest 50% of atoms held. It has narrow (0001) terraces, between steps of both close-packed sorts. In rev-vdW-DF2's tests of this slab with Cl, CO and an adatom, a finer k-mesh than the energies' moved an energy of adsorption by up to 0.01 eV (0.6%), a wider cell (where the site was the same) by 0.01 eV (0.6%), and more held layers by 0.13 eV (7.0%), where the percentages are of those energies' mean size.", "method": "Plane-wave PAW DFT in our DFT code. rev-vdW-DF2 made the structures and vibrations, from starts that learned potentials proposed, and r²SCAN+rVV10, optB88-vdW and RPBE are single points on those structures. optB88-vdW is close kin to rev-vdW-DF2, so their agreement shows little, and RPBE has no dispersion, so it binds large fragments too weakly. A star marks what is adsorbed. Each fragment is alone in its cell on a clean face, where a film that grows is crowded and rough. Energies are electronic, with no zero-point energy unless they say so. The slab is Ru100, with its lowest 50 atoms held, in a cell of 1.69 nm² by 25 Å, with a dipole correction. Its k-mesh is 2×2 shifted for structures and 2×2 shifted for energies, which are extrapolated from a Gaussian smearing of 0.2 eV. Each energy had a search for lower electronic states. rev-vdW-DF2's also tested for a magnet, and the other methods have spin only where it found one. Wavenumbers are with the slab held still, so by the reduced mass the stretch of a bond to one of its atoms is too low, by up to about half where that atom is much the lighter. Reactants and products are each at their lowest found, and apart, from runs that aren't among those timed here. For a metal complex that any cycle doses, a whole silane, H2, O2, O3 and N2O, that is only among the forms in which it lands from the gas. Free molecules and solids were relaxed in rev-vdW-DF2 too, in cells and meshes of their own, and each method has one cutoff for them and the slab. Atoms count as bonded within 1.22 times the sum of their covalent radii plus 0.1 Å, and hollows of different stacking aren't told apart.", "search": "The learned potential PET-MAD began 18 scans and 40 guesses with the bonds half made, and refined the lowest, which it also tried at 24 other places. Another learned potential climbed from 32 copies of the lowest tops. DFT tried 4 of the lowest paths, and a lower one may exist. Moves between sites and conformers are taken to be faster than the step. One calculator jumped between all these structures, which is the likely cause of any warning on its trajectory's energy.", "known_errors": ["Against 15 barriers of small molecules on Ru, Rh, Ir and NiAl, derived from measurements (three are those of functionals that match molecular beams, one of them RPBE), the mean absolute error was 0.41 eV (46% of the mean size) in rev-vdW-DF2, 0.50 (55%) in r²SCAN+rVV10, 0.35 (39%) in optB88-vdW and 0.16 (18%) in RPBE. On average rev-vdW-DF2 put the 7 from the gas 0.56 eV (77%) too low, the 5 splittings on the surface 0.29 eV (31%) too low and the 3 recombinations 0.28 eV (22%) too high. In rev-vdW-DF2, 29 differences between them of over 0.2 eV (0.87 on average) were 58% off, and 86% had the right sign. So rev-vdW-DF2 missed our pass mark (0.2 eV and 25%, with differences under 50% off and 85% right in sign). RPBE met it. Trends between faces are barely tested. No measured case had a halogen, a precursor or a large ligand, or was on Mo or a silicide.", "In all 26 whole reactions that were checked against tabulated enthalpies (of metal halides, carbonyls and RuO₄), all four methods put the way from the gaseous precursor to the film too far uphill, by a mean 1.6 to 1.9 eV a molecule (47% to 57% of the mean size). Their spread doesn't show this error, and how it's shared among the steps is unknown.", "A random 162 steps were searched again on PET-MAD alone, about three times as hard and from another seed. In rev-vdW-DF2 its top was over 0.1 eV lower (about 14% of a typical barrier) in 24, and that much higher in 11. Only 10 of the lower ones were converged saddles that lead to the products, and those were at most 0.5 eV lower.", "As a test of the program alone, VASP made r²SCAN+rVV10 single points on the same structures for 1099 steps of smaller fragments without spin. Its barriers differed from our DFT code's by a mean 0.004 eV (0.6% of their mean size), and by at most 0.03."], "outcome": "The top is a saddle that was converged on DFT's forces, with a negative curvature along its mode. DFT relaxations from its two sides gave the structures before and after it. Those could stop at 0.05 eV/Å, so either may be a shelf and no true minimum.", "top_above_the_reactants_eV": {"r²SCAN+rVV10": 0.36, "optB88-vdW": 0.38, "RPBE": 0.37}, "top_above_the_free_molecule_eV": {"rev-vdW-DF2": -3.8, "r²SCAN+rVV10": -4.34, "optB88-vdW": -3.79, "RPBE": -1.17, "range": "3.17 eV, 97% of their mean size (0.55 eV without RPBE)", "signs": "agree"}, "reaction_energy_eV": {"r²SCAN+rVV10": -1.56, "optB88-vdW": -1.31, "RPBE": -1.04, "signs": "agree"}, "rates": {"about": "By transition-state theory, at kT/h over the highest in free energy of the top and the two sides, with no tunnelling, diffusion or count of equivalent paths. Where two fragments meet, a constant is per site, and is to be multiplied by both coverages. The adsorbate's atoms vibrate harmonically on a rigid slab, with imaginary modes and those under 50 cm⁻¹ raised to that, which understates the entropy of what is loosely bound.", "°C": [200, 300, 400], "forward": {"rev-vdW-DF2_zero_point_change_to_the_top_eV": -0.11, "rev-vdW-DF2_prefactor_over_the_top_at_300_°C_per_s": "7.9e+12", "log10_rate_constant_per_s": {"rev-vdW-DF2": [10.6, 11.0, 11.4], "r²SCAN+rVV10": [10.2, 10.7, 11.1], "optB88-vdW": [10.0, 10.5, 10.9], "RPBE": [10.1, 10.6, 11.0], "range": [0.6, 0.5, 0.5], "range_without_RPBE": [0.6, 0.5, 0.5]}}, "backward": {"rev-vdW-DF2_zero_point_change_to_the_top_eV": 0.09, "rev-vdW-DF2_prefactor_over_the_top_at_300_°C_per_s": "2.1e+13", "log10_rate_constant_per_s": {"rev-vdW-DF2": [-7.1, -3.5, -1.0], "r²SCAN+rVV10": [-8.1, -4.4, -1.7], "optB88-vdW": [-5.7, -2.4, 0.0], "RPBE": [-2.7, 0.1, 2.1], "range": [5.4, 4.5, 3.8], "range_without_RPBE": [2.4, 2.0, 1.7]}}, "from_the_gas": {"about": "Of an ideal gas that is trapped at every collision, and then either leaves or takes this step, on 15 sites a nm².", "collisions_per_site_and_s_at_10_Pa": [4700.0, 4300.0, 4000.0], "log10_chance_per_collision": {"rev-vdW-DF2": [0.0, 0.0, 0.0], "r²SCAN+rVV10": [0.0, 0.0, 0.0], "optB88-vdW": [0.0, 0.0, 0.0], "RPBE": [0.0, 0.0, 0.0], "range": [0.0, 0.0, 0.0], "range_without_RPBE": [0.0, 0.0, 0.0]}}}, "in_rev-vdW-DF2": {"apart": {"Ru(EtCp)(dmpd)*": "Ru to 3 Ru; C to 1 Ru (×4)", "Ru(CH3C(CH)CHC(CH2)CH3)(EtCp)*": "Ru to 5 Ru; C to 1 Ru (×9)", "H*": "H to 2 Ru"}, "along_the_path": {"before": {"parting_C13–H14_Å": 1.1, "bonded": "Ru to 3 Ru; C to 1 Ru (×5)"}, "top": {"eV_against_the_top_on_the_structures_mesh": 0.0, "parting_C13–H14_Å": 1.53, "bonded": "Ru to 3 Ru; C to 1 Ru (×5); H to 1 Ru"}, "after": {"eV_against_the_top_on_the_structures_mesh": -0.63, "parting_C13–H14_Å": 2.5, "bonded": "Ru to 3 Ru; C to 1 Ru (×5); H to 2 Ru"}}, "at_the_top": {"bonds_to_the_slab_Å": {"Ru1–Ru(s)": [2.47, 2.66, 3.0], "C2–Ru(s)": [2.17], "C5–Ru(s)": [2.52], "C10–Ru(s)": [2.17], "C12–Ru(s)": [2.27], "C13–Ru(s)": [2.12], "H14–Ru(s)": [1.69]}, "own_bonds_Å": {"C2–C5": 1.43, "C5–C6": 1.52, "C5–C10": 1.46, "C10–C12": 1.44, "Ru1–C13": 2.13, "C12–C16": 1.52, "C20–C24": 1.53, "Ru1–C27": 2.25, "Ru1–C28": 2.21, "C27–C28": 1.44, "Ru1–C30": 2.18, "C28–C30": 1.44, "Ru1–C32": 2.2, "C30–C32": 1.44, "Ru1–C34": 2.25, "C27–C34": 1.44, "C32–C34": 1.43}, "bader_charge_e": -0.28, "bader_charges_e": {"Ru1": 0.42, "C2": -0.16, "C5": -0.06, "C6": 0.02, "C10": -0.13, "C12": -0.08, "C13": -0.28, "C16": 0.02, "C20": 0.03, "C24": 0.07, "C27": -0.07, "C28": -0.1, "C30": -0.1, "C32": -0.09, "C34": -0.11}, "work_function_eV": {"clean": 4.87, "with_it": 4.03}, "d_band_centre_of_the_bonded_atoms_when_clean_eV": -1.37, "largest_move_of_a_slab_atom_Å": 0.1, "wavenumbers_cm-1": "871i 34 45 59 65 68 83 92 114 125 144 153 156 163 209 223 225 242 291 314 320 328 357 365 374 393 422 441 479 521 557 569 584 644 655 662 667 750 770 780 795 808 836 838 848 857 867 886 947 956 958 969 984 1002 1005 1010 1021 1024 1035 1043 1110 1143 1187 1207 1211 1228 1283 1291 1324 1344 1346 1348 1351 1359 1372 1385 1394 1410 1423 1428 1433 1438 1440 1452 1457 1750 2732 2899 2907 2925 2939 2958 2965 2984 3005 3009 3009 3011 3013 3015 3020 3105 3125 3132 3146", "structure_Å": "Ru1 0.00 0.00 1.63; C2 1.14 -6.07 2.03; H3 0.07 -6.30 2.09; H4 1.78 -6.82 2.51; C5 1.61 -4.72 2.08; C6 3.05 -4.51 2.51; H7 3.51 -3.65 2.00; H8 3.06 -4.29 3.60; H9 3.67 -5.39 2.33; C10 0.85 -3.48 1.98; H11 1.47 -2.58 2.11; C12 -0.56 -3.24 1.92; C13 -1.07 -1.83 1.89; H14 -2.22 -1.89 0.88; H15 -1.89 -1.68 2.61; C16 -1.61 -4.26 2.33; H17 -2.61 -3.90 2.06; H18 -1.58 -4.40 3.43; H19 -1.49 -5.23 1.85; C20 4.12 0.63 3.79; H21 4.16 1.70 3.51; H22 3.82 0.57 4.85; H23 5.13 0.22 3.69; C24 3.13 -0.13 2.90; H25 3.47 -0.07 1.83; H26 3.13 -1.20 3.15; C27 1.74 0.42 2.98; C28 0.65 -0.12 3.74; H29 0.68 -1.06 4.29; C30 -0.48 0.76 3.62; H31 -1.45 0.63 4.08; C32 -0.08 1.87 2.79; H33 -0.69 2.71 2.50; C34 1.29 1.66 2.42; H35 1.87 2.34 1.79; Ru(s) 0.27 0.86 -0.87; Ru(s) -2.20 1.11 -0.09; Ru(s) -1.01 -1.36 -0.18; Ru(s) 1.67 -6.02 -0.07; Ru(s) 0.35 -3.65 -0.12"}}, "notes": ["Whatever has over nine atoms other than H is in a wider cell than the rest. Each energy is taken against its own cell's clean slab."], "doubts": ["Some of these results are doubtful; see the notes after them."], "notes_on_the_results": {"doubts": ["Ru(CH3C(CH)CHC(CH2)CH3)(EtCp)* has a ring that lies on the slab, and holds its Ru by only one carbon, so it's well on the way to splitting."]}, "run_times": ["a search for a fragment's poses with the learned potential PET-MAD (135 atoms): 2,777 s on 16 vCPUs (AMD EPYC).", "a search for a step's saddles with the learned potential PET-MAD (135 atoms): 1,829 s on 16 vCPUs (AMD EPYC).", "rev-vdW-DF2 search for a saddle and its ends in our DFT code, with the learned potential PET-MAD choosing the steps, 2 runs (135 atoms): 2,374 to 3,690 s each on 16 vCPUs (AMD EPYC, Intel Xeon).", "rev-vdW-DF2 relaxation of a slab in our DFT code (100 atoms): 60 s on 16 vCPUs (AMD EPYC).", "rev-vdW-DF2 single point on a slab in our DFT code, with a search for lower electronic states, 3 runs (100 to 135 atoms): 44 to 722 s each on 16 vCPUs (AMD EPYC).", "r²SCAN+rVV10 single point on a slab in our DFT code, with a search for lower electronic states, 2 runs (100 to 135 atoms): 226 to 1,302 s each on 16 vCPUs (AMD EPYC, Intel Xeon).", "optB88-vdW single point on a slab in our DFT code, with a search for lower electronic states, 2 runs (100 to 135 atoms): 54 to 103 s each on 16 vCPUs (AMD EPYC).", "RPBE single point on a slab in our DFT code, with a search for lower electronic states, 2 runs (100 to 135 atoms): 59 to 76 s each on 16 vCPUs (Intel Xeon).", "searches for saddles and their ends with a learned potential, and not DFT (135 atoms): 34 s on one shared H100.", "rev-vdW-DF2 force constants of an adsorbate by finite differences in our DFT code, 6 runs (135 atoms): 1,443 to 4,884 s each on 16 vCPUs (AMD EPYC, Intel Xeon)."]}